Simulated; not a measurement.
{"formula": "Rb2BaSnSb2", "space_group": "Pmc2_1", "property": "relaxed structure and formation energy", "method": {"name": "r²SCAN+rVV10", "program": "dft"}, "notes": ["A learned potential took the relaxation's first steps, and DFT finished it. No distortion of lower symmetry was looked for, except any that an order of spins or orbitals brings, so the crystal may be unstable against one.", "The values with spin–orbit coupling rest on a further run, with no atom moved. All the others leave it out.", "The hull is built from a list of measured and predicted phases of these elements, in the same method. Most of those were relaxed by a learned potential and then loosely by DFT, which in a few left the potential's cell as it was.", "A label such as Rb1 counts that element's sites, in the structure's order.", "Our list of phases has no other structure of this formula, so none was compared.", "With spin–orbit coupling a gap in r²SCAN+rVV10 is usually too narrow, so it needn't be nearer the real one than the gap without."], "caution": "Some of these results are doubtful; see the notes after them.", "values": {"formation_energy_eV_per_atom": -0.731, "energy_above_hull_meV_per_atom": 21, "cohesive_energy_eV_per_atom": 2.89, "band_gap_eV": 0.35, "gap_is_direct": false, "least_direct_gap_eV": 0.41, "density_g_per_cm3": 4.71, "volume_Å3_per_atom": 39.43, "magnetic_order": "none", "formation_energy_with_spin_orbit_eV_per_atom": -0.732, "band_gap_with_spin_orbit_eV": 0.23, "least_direct_gap_with_spin_orbit_eV": 0.34, "dimensions_of_bonding": 3, "is_polar": true, "nearest_neighbours_Å": {"Sn–Sb": 2.88, "Ba–Sb": 3.41, "Rb–Sb": 3.63}, "neighbours": {"Rb1": "4 Sb (1 at 3.63, 2 at 3.72 and 1 at 3.99 Å), 2 Sn at 3.68 Å, 1 Ba at 3.69 Å and 4 Rb (2 at 4.09 and 2 at 4.13 Å)", "Rb2": "5 Sb (2 at 3.75, 1 at 3.83 and 2 at 3.98 Å), 1 Sn at 3.87 Å, 4 Rb (2 at 4.09 and 2 at 4.13 Å) and 2 Ba at 4.44 Å [1 more Sn at 4.63 Å]", "Ba": "5 Sb (1 at 3.41, 2 at 3.50 and 2 at 3.60 Å), 3 Rb (1 at 3.69 and 2 at 4.44 Å) and 4 Sn (2 at 4.08 and 2 at 4.12 Å)", "Sn": "3 Sb (1 at 2.88 and 2 at 3.03 Å), 3 Rb (2 at 3.68 and 1 at 3.87 Å) and 4 Ba (2 at 4.08 and 2 at 4.12 Å) [1 more Rb at 4.63 Å]", "Sb1": "2 Sn at 3.03 Å (102° apart), 1 Ba at 3.41 Å and 6 Rb at 3.63 to 3.99 Å", "Sb2": "1 Sn at 2.88 Å, 4 Ba (2 at 3.50 and 2 at 3.60 Å) and 3 Rb (2 at 3.72 and 1 at 3.83 Å)"}, "lowest_mixture_of_other_formulas": [{"formula": "Rb2SnSb", "space_group": "Pmc2_1", "share_of_atoms": 0.667, "formation_energy_eV_per_atom": -0.517, "structure_is_by_analogy": true}, {"formula": "Ba5Sb4", "space_group": "Cmce", "share_of_atoms": 0.188, "formation_energy_eV_per_atom": -1.316, "structure_is_from": "the Materials Project"}, {"formula": "Ba3Sb4", "space_group": "Fdd2", "share_of_atoms": 0.146, "formation_energy_eV_per_atom": -1.104, "structure_is_by_analogy": true}], "energy_above_that_mixture_meV_per_atom": 21}, "structure": {"cell": {"a": 4.697, "b": 10.039, "c": 10.033}, "sites": [["Rb", "2a", 0, 0.1951, 0], ["Rb", "2b", 0.5, 0.0857, 0.3205], ["Ba", "2a", 0, 0.4438, 0.4331], ["Sn", "2b", 0.5, 0.2901, 0.7339], ["Sb", "2a", 0, 0.1506, 0.6048], ["Sb", "2b", 0.5, 0.4327, 0.161]], "relaxed_in": "r²SCAN+rVV10", "before_relaxation": {"source": "a calculated one from the Alexandria database", "space_group": "Pmc2_1", "cell": {"a": 4.796, "b": 10.269, "c": 10.083}, "sites": [["Rb", "2a", 0, 0.1965, 0], ["Rb", "2b", 0.5, 0.0866, 0.3217], ["Ba", "2a", 0, 0.4382, 0.4327], ["Sn", "2b", 0.5, 0.2893, 0.7328], ["Sb", "2a", 0, 0.1498, 0.6041], ["Sb", "2b", 0.5, 0.4362, 0.1566]]}}, "notes_on_the_results": {"notes": ["With a gap as narrow as this crystal's, r²SCAN+rVV10 can put the wrong valley lowest, as it does in Ge.", "The formation energy is relative to bcc Rb, bcc Ba, grey Sn and rhombohedral Sb.", "No moments survive from a start with parallel spins.", "The band gap is indirect, from a point near k = (0.13, 0.5, 0) to a point near k = (0, 0.24, 0). At their nearest, the two edges' k-points lie 0.23 Å⁻¹ apart. The least direct gap lies at a point near k = (0, 0.24, 0). Here k is in the reciprocal axes of the conventional cell.", "Spin–orbit coupling changes the gap by at most a third, and on average narrows the direct gaps by under a third of the least one, so the bands are taken not to be inverted by it.", "In r²SCAN+rVV10, a gap as narrow as this crystal's is often half the real one, or less."], "on_the_method": {"known_error": "On compounds with a large volume per atom in our tests, it missed measured formation enthalpies by 0.06 eV per atom and volumes by 1.7% on average. Its competing phases and elements may have used any of our builds. Put on one zero, their energies agreed within 0.13 meV per atom in nine of ten, but about one magnetic run in fifty ended in another state."}}, "run_times": {"relaxation_and_ground_state": ["The learned potential PET-MAD, first guess at the structure, which DFT may not use (12 atoms): 13 s on 4 vCPUs (AMD EPYC).", "r²SCAN+rVV10 single point, 2 runs (12 atoms, 24 k-points): 22 s and 34 s (spin-polarised) on 4 vCPUs (Intel Xeon).", "r²SCAN+rVV10 relaxation, 2 runs (12 atoms): 12 s (84 k-points, 2 steps) and 28 s (40 k-points, 7 steps) on 16 vCPUs (Intel Xeon).", "r²SCAN+rVV10 single point with band energies, 2 runs (12 atoms, 63 k-points): 15 s (bands at 15 k-points) and 19 s (bands at 62 k-points) on 16 vCPUs (Intel Xeon).", "r²SCAN+rVV10+SOC single point with band energies, 2 runs (12 atoms, 24 k-points): 37 s (bands at 13 k-points) and 45 s (with a search for the band edges over many further k-points) on 16 vCPUs (Intel Xeon).", "Together these used 46 vCPU-minutes."]}}